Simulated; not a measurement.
{"formula": "Pd2ZnAl2", "space_group": "P4/mbm", "property": "orbital make-up of the electronic states", "method": {"name": "r²SCAN, with Löwdin's projections of the states", "program": "our DFT code", "known_error": "In our tests on 61 crystals, our DFT code and VASP agreed within 0.05 eV on a centre and 1 point on a share nine times in ten, but another choice of orbitals often changes a share by 10 to 60% of itself, and typically moves a centre by 0.1 eV, or by 0.3 for an early metal's d and 0.7 for a metal's p."}, "notes": ["Our DFT code projects the states on free atoms' orbitals, made orthogonal by Löwdin's method, and our own script averages over energy, so counts and shares are approximate.", "A shell's centre is the mean energy of the middle 80% of its filled states, over all its element's atoms, and its marks are the means around their 10% and 90% points. Its count includes its share of the bonds, so a formally empty shell has one too.", "In our tests against measurement (in arXiv:1505.05245 and arXiv:2007.11150), r²SCAN put the d states of Zn and Cd 1.6 to 3.2 eV too high.", "Energies are from the Fermi level, and states are counted down to −12 eV, or −17 for Zn 3d and Al 3p. A shell may have gaps between its marks, so its centre is a mean and needn't be a level. Weight in a distant band can pull a mark far out, and the centre too.", "Densities of states are of both spins, and are converged to about 5%, except beside narrow peaks and in dips. Those at the Fermi level are averaged over about 0.1 eV, so beside a steep edge they take in its tail.", "The rest of the states lies in shells that aren't named, such as most elements' outer s, or in no orbital, as between the atoms. Most metals' empty p shells aren't projected on, so their neighbours' counts and shares take in part of that weight."], "structure": {"cell": {"a": 7.026, "c": 3.055}, "sites": [["Pd", "4g", 0.1506, 0.6506, 0], ["Zn", "2a", 0, 0, 0], ["Al", "4h", 0.3533, 0.8533, 0.5]], "relaxed_in": "r²SCAN", "starting_structure": "a calculated one from the Alexandria database"}, "values": {"filled_shells": {"Pd 4d": {"electrons_per_atom": 9.4, "centre_eV": -4.29, "lower_mark_eV": -6.1, "upper_mark_eV": -2.7}, "Zn 3d": {"electrons_per_atom": 10.0, "centre_eV": -7.8, "lower_mark_eV": -8.0, "upper_mark_eV": -7.2}, "Al 3p": {"electrons_per_atom": 2.4, "centre_eV": -4.05, "lower_mark_eV": -7.8, "upper_mark_eV": -0.9}}, "states_at_the_fermi_level_per_eV_per_atom": 0.17, "mean_states_per_eV_per_atom_in_ranges_from_the_fermi_level": {"−1.5 to 0 eV": 0.29, "−0.3 to 0 eV": 0.18, "0 to 0.3 eV": 0.16, "0 to 1.5 eV": 0.22}, "shares_at_the_fermi_level_percent": {"Al 3p": 49, "Pd 4d": 23, "the rest": 28}, "states_at_the_fermi_level_per_eV_per_atom_of_its_element": {"Pd 4d": 0.096, "Zn 3d": 0.004, "Al 3p": 0.21}}, "ground_state": {"method": "r²SCAN", "program": "our DFT code", "energy_above_hull_meV_per_atom": 92, "magnetic_order": "none"}, "notes_on_the_results": {"notes": ["Within 1.5 eV of the Fermi level the density of states, per eV and atom and averaged over about 0.1 eV, is highest (0.44) at −1.30 eV. Within 1.5 eV of the Fermi level it is lowest (0.14) at +0.40 eV."]}, "run_times": {"this_property": ["Our DFT code, r²SCAN single point with density of states (10 atoms, 300 k-points, 2,100-point k-mesh for the density of states): 19 s on 16 vCPUs (Intel Xeon)."]}}